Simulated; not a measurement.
{"formula": "Ba2SnSbP", "space_group": "P2_1/m", "property": "relaxed structure and formation energy", "method": {"name": "r²SCAN+rVV10", "program": "dft"}, "notes": ["A learned potential took the relaxation's first steps, and DFT finished it. No distortion of lower symmetry was looked for, except any that an order of spins or orbitals brings, so the crystal may be unstable against one.", "The values with spin–orbit coupling rest on a further run, with no atom moved. All the others leave it out.", "The hull is built from a list of measured and predicted phases of these elements, in the same method. Most of those were relaxed by a learned potential and then loosely by DFT, which in a few left the potential's cell as it was.", "A label such as Ba1 counts that element's sites, in the structure's order.", "Our list of phases has no other structure of this formula, so none was compared."], "caution": "Some of these results are doubtful; see the notes after them.", "values": {"formation_energy_eV_per_atom": -0.989, "energy_above_hull_meV_per_atom": 45, "cohesive_energy_eV_per_atom": 3.84, "band_gap_eV": 0.08, "gap_is_direct": false, "least_direct_gap_eV": 0.6, "density_g_per_cm3": 4.86, "volume_Å3_per_atom": 37.33, "magnetic_order": "none", "formation_energy_with_spin_orbit_eV_per_atom": -0.989, "band_gap_with_spin_orbit_eV": 0.07, "least_direct_gap_with_spin_orbit_eV": 0.58, "dimensions_of_bonding": 3, "is_polar": false, "nearest_neighbours_Å": {"Sn–P": 2.53, "Sn–Sb": 2.92, "Ba–P": 3.03}, "neighbours": {"Ba1": "2 P at 3.15 Å (93° apart) and 4 Sb (2 at 3.58, 1 at 3.87 and 1 at 4.00 Å)", "Ba2": "3 P (1 at 3.03 and 2 at 3.29 Å) [BaP₃, with angles of 88 and 95°]", "Sn": "1 P at 2.53 Å and 2 Sb at 2.92 Å", "Sb": "2 Sn at 2.92 Å (103° apart) and 4 Ba (2 at 3.58, 1 at 3.87 and 1 at 4.00 Å) [3 more Ba at 4.51 to 4.52 Å]", "P": "1 Sn at 2.53 Å and 5 Ba (1 at 3.03, 2 at 3.15 and 2 at 3.29 Å) [PSnBa₅ octahedron, angles 74 to 107°]"}, "shortest_distances_of_other_pairs_Å": {"Ba–Sn": 3.41}, "lowest_mixture_of_other_formulas": [{"formula": "Ba3Sn2P4", "space_group": "P2_1/c", "share_of_atoms": 0.45, "formation_energy_eV_per_atom": -0.964, "structure_is_from": "the Materials Project"}, {"formula": "Ba5Sb4", "space_group": "Cmce", "share_of_atoms": 0.257, "formation_energy_eV_per_atom": -1.316, "structure_is_from": "the Materials Project"}, {"formula": "Ba5Sn2Sb6", "space_group": "Pbam", "share_of_atoms": 0.186, "formation_energy_eV_per_atom": -0.99, "structure_is_by_analogy": true}, {"formula": "BaSn2", "space_group": "P-3m1", "share_of_atoms": 0.107, "formation_energy_eV_per_atom": -0.726, "structure_is_from": "the Materials Project"}], "energy_above_that_mixture_meV_per_atom": 45}, "structure": {"cell": {"a": 7.829, "b": 4.581, "c": 10.985, "beta": 108.64}, "sites": [["Ba", "2e", 0.2207, 0.25, 0.388], ["Ba", "2e", 0.2229, 0.25, 0.9827], ["Sn", "2e", 0.4982, 0.25, 0.7966], ["Sb", "2e", 0.6952, 0.25, 0.3485], ["P", "2e", 0.8293, 0.25, 0.8177]], "relaxed_in": "r²SCAN+rVV10", "before_relaxation": {"source": "a calculated one from the Alexandria database", "space_group": "P2_1/m", "cell": {"a": 7.73, "b": 4.656, "c": 11.439, "beta": 109.72}, "sites": [["Ba", "2e", 0.2185, 0.25, 0.3802], ["Ba", "2e", 0.2298, 0.25, 0.9956], ["Sn", "2e", 0.4806, 0.25, 0.7866], ["Sb", "2e", 0.6996, 0.25, 0.3642], ["P", "2e", 0.8287, 0.25, 0.821]]}}, "notes_on_the_results": {"notes": ["With a gap as narrow as this crystal's, r²SCAN+rVV10 can put the wrong valley lowest, as it does in Ge.", "In a separate calculation of its elastic constants at 0 K, a strain lowered the structure's energy, so it came out mechanically unstable. These values are for it undistorted.", "Through its 2 P, Ba1 shares an edge with 1 Ba, and corners with 6 Ba (Ba–P–Ba 93 to 166°). Through its 3 P, Ba2 shares edges with 3 Ba, and corners with 6 Ba (Ba–P–Ba 88 to 166°). That count leaves out Sn and Sb.", "The formation energy is relative to bcc Ba, grey Sn, rhombohedral Sb and black P (measured enthalpies usually start from red P or else from white P, which lies higher).", "No moments survive from a start with parallel spins.", "The band gap is indirect, from a point near k = (0, 0.07, 0.05) to the zone-boundary point k = (0.5, 0, −0.5). The least direct gap lies at a point near k = (0.28, 0, −0.25). Here k is in the reciprocal axes of the conventional cell.", "In r²SCAN+rVV10, a gap as narrow as this crystal's is often half the real one, or less."], "on_the_method": {"known_error": "On compounds with a large volume per atom in our tests, it missed measured formation enthalpies by 0.06 eV per atom and volumes by 1.7% on average. Its competing phases and elements may have used any of our builds. Put on one zero, their energies agreed within 0.13 meV per atom in nine of ten, but about one magnetic run in fifty ended in another state."}}, "run_times": {"relaxation_and_ground_state": ["The learned potential PET-MAD, first guess at the structure, which DFT may not use (10 atoms): 12 s on 4 vCPUs (AMD EPYC).", "r²SCAN+rVV10 single point, 2 runs (10 atoms): 10 s (36 k-points) and 17 s (24 k-points, spin-polarised) on 4 vCPUs (AMD EPYC).", "r²SCAN+rVV10 relaxation, 2 runs (10 atoms): 8 s (96 k-points, 2 steps) and 29 s (50 k-points, 11 steps) on 16 vCPUs (AMD EPYC).", "r²SCAN+rVV10 single point with band energies, 3 runs (10 atoms, 60 k-points): from 7 s (bands at 26 k-points) to 14 s (bands at 113 k-points) on 16 vCPUs (AMD EPYC), summing to 30 s.", "r²SCAN+rVV10+SOC single point with band energies (10 atoms, 36 k-points, bands at 15 k-points): 13 s on 16 vCPUs (AMD EPYC).", "Together these used 24 vCPU-minutes."]}}